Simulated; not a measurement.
{"formula": "K4IBr3", "space_group": "Pm-3m", "property": "band gap", "method": {"name": "HSE06, without phonons or spin–orbit coupling, but for the values that name the coupling", "program": "dft"}, "notes": ["The change that spin–orbit coupling makes to the gap is from HSE06 made self-consistent with it."], "caution": "The crystal's structure or ground state is in some doubt; see the notes after the results.", "structure": {"cell": {"a": 6.678}, "sites": [["K", "1a", 0, 0, 0], ["K", "3c", 0, 0.5, 0.5], ["I", "1b", 0.5, 0.5, 0.5], ["Br", "3d", 0.5, 0, 0]], "relaxed_in": "r²SCAN+rVV10", "starting_structure": "a calculated one from the Open Quantum Materials Database"}, "values": {"band_gap_eV": 5.4, "gap_type": "direct", "valence_top_at": "Γ", "conduction_bottom_at": "Γ", "least_direct_gap_eV": 5.4, "band_gap_with_spin_orbit_eV": 5.13, "least_direct_gap_with_spin_orbit_eV": 5.13}, "ground_state": {"method": "r²SCAN+rVV10", "program": "dft", "energy_above_hull_meV_per_atom": 16, "band_gap_eV": 4.84, "band_gap_with_spin_orbit_eV": 4.59, "magnetic_order": "none"}, "notes_on_the_results": {"notes": ["The remaining notes are on the crystal's structure and ground state.", "The crystal's relaxation began in space group Pm with 8 atoms in the primitive cell, and ended within 0.03 Å of the higher symmetry of space group Pm-3m.", "Another structure of this formula, one from Alexandria in space group Cmmm, lies 8 meV per atom below the crystal."], "on_the_method": {"known_error": "In our tests on ten ionic halides to which it gave 4 to 6 eV, HSE06 was 1.1 to 2.6 eV narrower than the measured band gap."}}, "run_times": {"this_property": ["HSE06 single point with band energies (8 atoms, 3×3×3 k-mesh, bands at 7 k-points): 18 s on 16 vCPUs (Intel Xeon).", "HSE06 single point (8 atoms, 16 k-points): 9 s on 16 vCPUs (Intel Xeon).", "HSE06+SOC single point (8 atoms, 16 k-points): 47 s on 16 vCPUs (Intel Xeon).", "Together these used 20 vCPU-minutes."]}}